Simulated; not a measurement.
{"material": "amorphous Ge₂₀Te₈₀", "family": "selector and phase-change alloys", "design": {"base": "Te", "second": "Ge", "second_percent": 20, "third": null, "third_percent": 0, "fourth": null, "fourth_percent": 0}, "nominal_atomic_percent": {"Ge": 20.0, "Te": 80.0}, "method": "One cell of this glass, which learned potentials quenched from the melt and DFT then relaxed. One cell's values scatter about the glass's. The melts were cooled under a load, which was chosen to bring six trial glasses near their measured densities. So fast a quench leaves more disorder than a real glass has, and the composition may really crystallise or unmix. VASP then calculated the cells in r²SCAN+rVV10 at one k-point, without spin. A cell counts as relaxed if no force is over 0.15 eV/Å. A learned potential proposes how the ions follow a strain or a field, and directions in which it slides are pinned. That can leave one cell's modulus a fifth too high. The moduli are Voigt's averages, an upper bound. Neighbours are counted within 0.4 Å of the sum of their covalent radii but not across four-membered rings, and their means are over the atoms. The mean bond length averages each kind of bond's median. The formation energy is from the elements' crystals and molecules, whose runs had their own cutoff and k-meshes, with no correction. The electrons' responses are plain r²SCAN's. The spectrum is of independent electrons on a finer mesh, with the empty bands raised by HSE06's shift. Tauc's line is fitted where α is 100,000 to 400,000 per cm. The index is at 1550 nm, from that spectrum alone. The index leaves out the defects' absorption, below the Tauc gap or under 0.25 eV in r²SCAN. A nearly gapless cell's index can be a fifth from the others'.", "check_against_measurements": {"summary": "Against measurements on chalcogenide films and glasses, this method's mean error, and its root-mean-square error in a change, were: density 3% low and 4% (32 cases, and 1 with no value); Young's modulus 14% low and 20% (32 cases); index 7% high and 11% (18 cases); dielectric constant κ 4% high and 24% (8 cases, and 2 with no value); Tauc gap 22% low and 29% (27 cases). Over amorphous materials of all sorts, they were 1% high and 2% for 50 bond lengths, and 1% high and 13% for 53 coordination numbers. Between like materials the Tauc gap did no better than predicting no change. There were too few cases to judge dielectric constant κ. No formation energy or thermal conductivity was compared.", "properties": {"density": {"bar": "met", "least_change_taken_as_resolved": "10%"}, "Young's modulus": {"bar": "missed, with an error in a change of 20%, against a bar of 13% and 44% for predicting no change", "least_change_taken_as_resolved": "22%"}, "refractive index": {"bar": "missed, with an error in a change of 11%, against a bar of 3.5% and 22% for predicting no change", "least_change_taken_as_resolved": "13%"}, "mean bond length": {"bar": "missed, with an error in a change of 2.7% among films, against a bar of 2% and 22% for predicting no change", "least_change_taken_as_resolved": "4%"}, "mean coordination number": {"bar": "missed, with an error in a change of 13% (15% among films), against a bar of 10% and 69% for predicting no change", "least_change_taken_as_resolved": "17%"}}, "failed": {"Tauc gap, between like materials": "an error in a change of 29%, against a bar of 9% and 24% for predicting no change"}}, "atoms_in_the_cell": {"Ge": 20, "Te": 80}, "density_g_per_cm3": 5.49, "youngs_modulus_gpa": 20.864, "mean_coordination": 2.5, "mean_bond_length_angstrom": 2.724, "formation_energy_ev_per_atom": 0.08, "refractive_index": 4.62, "tauc_gap_ev": 0.544, "bulk_modulus_gpa": 16.301, "shear_modulus_gpa": 8.108, "hse06_gap_between_levels_at_gamma_ev": 0.526, "failures": ["It gave no response to a field. Its ε∞ was very uneven or far too large, as a level in the gap can make it, and is left out."], "structure_from_the_learned_potential": {"cubic_cell_side_angstrom": 15.052, "positions_angstrom": {"Ge": [[1.068, 10.437, 4.245], [10.83, 8.628, 6.82], [0.624, 14.416, 15.03], [8.517, 9.138, 9.044], [13.457, 12.939, 8.498], [4.157, 8.773, 4.155], [12.136, 3.677, 9.981], [3.027, 12.715, 2.076], [1.927, 9.171, 10.731], [13.964, 10.591, 5.388], [14.796, 7.913, 13.883], [0.648, 1.379, 8.338], [4.704, 7.017, 9.125], [2.234, 1.161, 11.902], [8.757, 9.672, 12.452], [7.658, 1.369, 1.224], [10.773, 0.088, 9.806], [4.607, 1.292, 8.987], [11.111, 11.78, 10.72], [11.056, 3.93, 4.474]], "Te": [[11.611, 3.357, 13.64], [4.358, 3.7, 14.286], [7.129, 13.259, 7.514], [6.734, 12.411, 4.724], [7.443, 4.617, 13.834], [14.645, 14.301, 6.616], [12.87, 12.837, 4.758], [13.327, 5.334, 4.468], [0.827, 6.861, 10.127], [13.243, 2.517, 1.513], [1.04, 15.004, 2.565], [9.951, 5.695, 12.895], [2.456, 6.621, 7.934], [2.754, 13.114, 14.367], [5.613, 4.846, 10.308], [1.891, 4.209, 3.2], [8.91, 10.285, 6.418], [8.345, 12.15, 0.475], [14.116, 2.546, 4.347], [8.877, 5.006, 5.356], [10.005, 14.08, 12.176], [11.73, 1.636, 5.527], [5.538, 6.557, 4.024], [12.881, 7.261, 12.181], [13.819, 12.923, 11.013], [4.78, 10.253, 2.05], [5.25, 6.479, 1.149], [1.183, 5.843, 14.627], [5.565, 14.889, 1.614], [0.089, 3.687, 7.157], [6.169, 1.667, 4.746], [13.427, 13.014, 0.161], [10.184, 11.179, 3.557], [6.772, 14.959, 10.028], [12.723, 4.985, 7.802], [2.734, 12.089, 5.341], [2.836, 1.963, 1.953], [3.291, 8.312, 0.624], [10.891, 13.231, 8.01], [8.764, 8.701, 3.476], [6.093, 13.533, 14.359], [9.539, 3.76, 10.477], [1.89, 10.79, 8.645], [11.764, 15.021, 14.201], [10.656, 3.503, 1.917], [14.243, 10.382, 8.048], [4.826, 13.073, 10.926], [1.709, 7.939, 4.343], [7.944, 7.448, 11.437], [7.296, 3.5, 2.673], [5.934, 3.429, 7.891], [13.631, 4.486, 12.102], [2.977, 5.373, 12.466], [8.416, 14.681, 4.592], [13.079, 1.246, 10.223], [2.405, 1.433, 6.131], [4.685, 1.437, 12.732], [0.363, 1.535, 13.643], [8.081, 11.378, 10.604], [12.572, 8.449, 4.816], [9.123, 1.666, 8.545], [11.929, 6.452, 1.296], [4.762, 10.114, 6.286], [4.784, 14.777, 6.763], [6.303, 7.601, 7.159], [13.728, 8.595, 1.134], [9.456, 7.785, 0.957], [1.011, 10.036, 13.033], [1.662, 3.015, 10.172], [0.817, 11.208, 1.773], [11.321, 9.025, 9.382], [3.727, 3.866, 5.451], [9.847, 6.318, 7.625], [7.215, 9.777, 14.514], [8.189, 1.961, 13.77], [9.623, 14.848, 2.016], [11.321, 10.045, 12.923], [4.536, 8.923, 10.9], [11.082, 10.905, 0.958], [2.252, 13.982, 10.493]]}}, "structure_relaxed_by_dft": {"cubic_cell_side_angstrom": 15.222, "positions_angstrom": {"Ge": [[1.098, 10.592, 4.351], [11.095, 8.673, 6.961], [0.709, 14.442, 15.197], [8.775, 9.203, 8.965], [13.601, 13.228, 8.618], [4.261, 8.931, 4.189], [12.317, 3.706, 10.08], [3.11, 12.7, 2.202], [1.893, 9.313, 10.808], [14.197, 10.735, 5.566], [14.939, 7.992, 14.045], [0.527, 1.545, 8.428], [4.761, 7.243, 9.204], [2.213, 1.216, 12.075], [8.895, 9.787, 12.472], [7.589, 1.287, 1.276], [10.935, 0.077, 9.954], [4.666, 1.445, 9.049], [11.185, 11.898, 10.775], [11.121, 3.83, 4.393]], "Te": [[11.764, 3.302, 13.798], [4.296, 3.696, 14.404], [7.264, 13.639, 7.728], [6.935, 12.53, 4.96], [7.367, 4.523, 13.933], [14.747, 14.612, 6.705], [13.037, 12.945, 4.907], [13.44, 5.088, 4.305], [0.82, 7.03, 10.099], [13.188, 2.714, 1.11], [1.152, 15.074, 2.542], [9.901, 5.838, 13.119], [2.54, 6.926, 7.952], [2.886, 13.043, 14.552], [5.642, 5.001, 10.328], [1.817, 4.13, 3.221], [9.306, 10.462, 6.451], [8.34, 12.143, 0.608], [14.294, 2.429, 4.14], [9.036, 5.106, 5.274], [10.078, 14.18, 12.312], [11.88, 1.59, 5.472], [5.493, 6.624, 4.037], [13.064, 7.223, 12.35], [13.927, 13.162, 11.151], [4.886, 10.393, 2.065], [5.257, 6.611, 1.196], [1.391, 6.065, 14.754], [5.54, 14.89, 1.872], [0.195, 3.997, 7.436], [6.199, 1.648, 4.787], [13.586, 13.102, 0.126], [10.575, 11.186, 3.549], [6.885, 0.159, 10.168], [12.837, 4.938, 7.824], [2.84, 12.263, 5.263], [2.991, 1.847, 2.081], [3.293, 8.45, 0.642], [11.009, 13.414, 8.095], [9.066, 8.761, 3.569], [5.933, 13.507, 14.734], [9.723, 3.778, 10.693], [1.978, 10.963, 8.761], [11.87, 15.063, 14.29], [10.572, 3.551, 1.838], [14.469, 10.695, 8.234], [4.876, 13.611, 11.261], [1.796, 8.106, 4.335], [8.19, 7.475, 11.497], [7.245, 3.459, 2.691], [5.928, 3.607, 7.907], [13.779, 4.485, 12.283], [3.117, 5.441, 12.54], [8.459, 14.893, 4.736], [13.218, 1.232, 10.499], [2.39, 1.406, 6.277], [4.644, 1.296, 13.006], [0.351, 1.429, 13.885], [8.224, 11.4, 10.509], [13.07, 8.406, 5.261], [9.37, 1.763, 8.71], [11.973, 6.499, 1.38], [4.898, 10.22, 6.365], [4.853, 15.01, 6.895], [6.388, 7.83, 7.245], [13.831, 8.64, 1.135], [9.53, 7.796, 1.015], [0.85, 10.168, 13.065], [1.589, 3.093, 10.374], [0.844, 11.279, 1.838], [11.57, 9.105, 9.524], [3.549, 3.878, 5.517], [9.946, 6.339, 7.587], [7.26, 9.944, 14.465], [8.164, 1.892, 13.971], [9.594, 14.986, 2.11], [11.417, 10.159, 12.987], [4.522, 9.131, 11.011], [11.051, 11.085, 0.826], [2.261, 14.226, 10.642]]}}, "run_times": ["melt and quench on a learned NEP in LAMMPS, and an anneal on PET-MAD-S 1.6, 6 runs (100 atoms): 1,069 to 1,105 s each on 4 vCPUs (AMD EPYC).", "r²SCAN+rVV10 relaxation in VASP, 6 runs (100 atoms): 1,199 to 2,163 s each on 16 vCPUs (AMD EPYC, Intel Xeon).", "r²SCAN response to a field in VASP, with no result, 3 runs: 84 to 145 s each on 16 vCPUs (Intel Xeon).", "r²SCAN+rVV10 elastic constants in VASP, 6 runs (100 atoms): 1,219 to 1,689 s each on 16 vCPUs (AMD EPYC, Intel Xeon).", "HSE06 levels in VASP, 4 runs (100 atoms): 248 to 299 s each on 16 vCPUs (AMD EPYC, Intel Xeon).", "r²SCAN optical spectrum in VASP, 4 runs (100 atoms): 468 to 819 s each on 16 vCPUs (AMD EPYC, Intel Xeon).", "r²SCAN response to a field in VASP (100 atoms): 2,135 s on 16 vCPUs (Intel Xeon).", "r²SCAN+rVV10 force constants in VASP (100 atoms): 508 s on 16 vCPUs (Intel Xeon)."]}